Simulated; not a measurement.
{"formula": "C18H30CdN4O6S2", "space_group": "P-1", "property": "orbital make-up of the electronic states", "method": {"name": "r²SCAN+rVV10, with Löwdin's projections of the states", "program": "our DFT code", "known_error": "In our tests on 61 crystals, our DFT code and VASP agreed within 0.05 eV on a centre and 1 point on a share nine times in ten, but another choice of orbitals often changes a share by 10 to 60% of itself, and typically moves a centre by 0.1 eV, or by 0.3 for an early metal's d and 0.7 for a metal's p."}, "notes": ["Our DFT code projects the states on free atoms' orbitals, made orthogonal by Löwdin's method, and our own script averages over energy, so counts and shares are approximate.", "A shell's centre is the mean energy of the middle 80% of its filled states, over all its element's atoms, and its marks are the means around their 10% and 90% points. Its count includes its share of the bonds, so a formally empty shell has one too.", "In our tests against measurement (in arXiv:1505.05245 and arXiv:2007.11150), r²SCAN put the d states of Zn and Cd 1.6 to 3.2 eV too high.", "Energies are from the valence-band top, and states are counted down to −12 eV, or −17 for Cd 4d. A shell may have gaps between its marks, so its centre is a mean and needn't be a level. Weight in a distant band can pull a mark far out, and the centre too.", "The shares of the highest filled and the lowest empty state are means over any states that are degenerate with them. Those within 0.3 eV can differ, since a flatter band nearby can outweigh that state.", "The rest of the states lies in shells that aren't named, such as most elements' outer s, or in no orbital, as between the atoms. Most metals' empty p shells aren't projected on, so their neighbours' counts and shares take in part of that weight.", "The remaining notes are on the crystal's structure and ground state.", "The gap in r²SCAN+rVV10 is typically 20 to 30% too narrow, by our tests."], "caution": "Some of these results are doubtful; see the notes after them.", "structure": {"cell": {"a": 8.255, "b": 8.385, "c": 8.432, "alpha": 88.03, "beta": 67.4, "gamma": 91.34}, "sites": [["N", "2i", 0.1271, 0.8856, 0.7283], ["N", "2i", 0.2277, 0.188, 0.8467], ["H", "2i", 0.0316, 0.6474, 0.7632], ["H", "2i", 0.0555, 0.9066, 0.6551], ["H", "2i", 0.0727, 0.3811, 0.8456], ["H", "2i", 0.1743, 0.3909, 0.9963], ["H", "2i", 0.1411, 0.5106, 0.4102], ["H", "2i", 0.1727, 0.1919, 0.6262], ["H", "2i", 0.2471, 0.6771, 0.6061], ["H", "2i", 0.2088, 0.6863, 0.8287], ["H", "2i", 0.2382, 0.2321, 0.3515], ["H", "2i", 0.301, 0.4319, 0.7747], ["H", "2i", 0.3324, 0.1629, 0.8781], ["H", "2i", 0.3518, 0.9493, 0.5058], ["H", "2i", 0.3863, 0.9296, 0.7009], ["H", "2i", 0.3998, 0.2158, 0.5846], ["H", "2i", 0.4825, 0.1742, 0.0874], ["Cd", "1a", 0, 0, 0], ["C", "2i", 0.1556, 0.714, 0.7314], ["C", "2i", 0.1923, 0.3577, 0.8672], ["C", "2i", 0.2486, 0.4855, 0.2917], ["C", "2i", 0.2771, 0.1508, 0.6653], ["C", "2i", 0.2971, 0.9736, 0.6426], ["C", "2i", 0.305, 0.3285, 0.2586], ["C", "2i", 0.3289, 0.6084, 0.173], ["C", "2i", 0.4422, 0.296, 0.1095], ["C", "2i", 0.4711, 0.5802, 0.0154], ["O", "2i", 0.1042, 0.7937, 0.3854], ["O", "2i", 0.1987, 0.8518, 0.0764], ["O", "2i", 0.4006, 0.9031, 0.218], ["S", "2i", 0.2513, 0.8056, 0.2195]], "relaxed_in": "r²SCAN+rVV10", "starting_structure": "a measured one from the Crystallography Open Database"}, "values": {"filled_shells": {"N 2p": {"electrons_per_atom": 3.8, "centre_eV": -4.71, "lower_mark_eV": -9.1, "upper_mark_eV": -0.7}, "H 1s": {"electrons_per_atom": 0.7, "centre_eV": -5.56, "lower_mark_eV": -10.6, "upper_mark_eV": -2.6}, "Cd 4d": {"electrons_per_atom": 10.0, "centre_eV": -6.42, "lower_mark_eV": -7.5, "upper_mark_eV": -5.1}, "C 2p": {"electrons_per_atom": 2.9, "centre_eV": -5.04, "lower_mark_eV": -9.1, "upper_mark_eV": -1.9}, "O 2p": {"electrons_per_atom": 4.9, "centre_eV": -3.31, "lower_mark_eV": -7.1, "upper_mark_eV": -1.1}, "S 3p": {"electrons_per_atom": 1.5, "centre_eV": -6.99, "lower_mark_eV": -10.8, "upper_mark_eV": -4.4}}, "shares_within_0.3_eV_of_the_valence_band_top_percent": {"N 2p": 62, "H 1s": 15, "Cd 4d": 8, "C 2p": 7, "O 2p": 2, "the rest": 7}, "shares_within_0.3_eV_of_the_conduction_band_bottom_percent": {"C 2p": 91, "O 2p": 3, "S 3p": 1, "H 1s": 1, "the rest": 4}, "shares_of_the_highest_filled_state_percent": {"N 2p": 63, "H 1s": 14, "Cd 4d": 8, "C 2p": 7, "O 2p": 1, "the rest": 7}, "shares_of_the_lowest_empty_state_percent": {"C 2p": 90, "O 2p": 3, "H 1s": 1, "S 3p": 1, "the rest": 4}}, "ground_state": {"method": "r²SCAN+rVV10", "program": "our DFT code", "energy_above_hull_meV_per_atom": 168, "magnetic_order": "none"}, "notes_on_the_results": {"notes": ["What a shell has below the lowest energy that is counted, as in the 2s bands of N, O and F, is left out, so its count can be short. That limit may run through a band here, so the marks and centres of H 1s and S 3p may depend on it.", "The remaining notes are on the crystal's structure and ground state.", "Its volume ends 5% smaller than in the measured structure from which it began. The calculation leaves out thermal and zero-point expansion."]}, "run_times": {"this_property": ["Our DFT code, r²SCAN+rVV10 single point with density of states (61 atoms, 48 k-points, 392-point k-mesh for the density of states): 2.2 min on 16 vCPUs (AMD EPYC)."]}}